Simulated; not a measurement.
{"formula": "Ba2Rh3IrSb4", "space_group": "P-4m2", "property": "Mössbauer parameters", "of": {"nucleus": "121Sb"}, "method": {"name": "r²SCAN", "program": "dft", "known_error": "In our tests its isomer shifts missed 16 measured ones by 0.5 mm/s on average, and its quadrupole couplings missed 83 measured ones of various elements, three of them Sb's, by 10% in the median."}, "notes": ["The parameters are for atoms at rest. Velocities are for the γ ray of 37.13 keV. The coupling is eQVzz, for the ground level's tabulated quadrupole moment Q of −543 mb (Stone, IAEA, INDC(NDS)-0833, 2021). A site's number counts its element's sites in the structure's order.", "The hyperfine field rests on the calculated magnetic order, leaves out its orbital and dipolar parts, and isn't given as a value. At Sb in Pd₂MnSb it was 15% too large (Phys. Rev. C 13, OSTI 7362589).", "The isomer shift is against InSb, from the density at the nucleus by a straight line that is fitted to the measured shifts of 16 sites. In our tests that line put InSb itself at +0.47 mm/s, and not at zero. How well it ranks similar crystals hasn't been tested.", "Spin–orbit coupling is left out, which can move the gradients at and beside Ir and Sb. In our tests it moved some heavy elements' by next to nothing, and Bi's in Bi₂Se₃ by over half.", "The gradients are those of the magnetic state, whose order, uneven filling of the orbitals or slight distortion can give a site a gradient or an asymmetry that the structure's symmetry forbids."], "caution": "The crystal's structure or ground state is in some doubt; see the notes after the results.", "values": {"sites": {"Sb1": {"isomer_shift_mm_per_s": 0.93, "quadrupole_coupling_mm_per_s": 9.29, "Vzz_1e21_V_per_m2": -21.2, "asymmetry": 0, "Vzz_axis": "along c", "contact_hyperfine_field_T": null}, "Sb2": {"isomer_shift_mm_per_s": 0.96, "quadrupole_coupling_mm_per_s": 9.32, "Vzz_1e21_V_per_m2": -21.3, "asymmetry": 0, "Vzz_axis": "along c", "contact_hyperfine_field_T": null}, "Sb3": {"isomer_shift_mm_per_s": 1.41, "quadrupole_coupling_mm_per_s": 1.38, "Vzz_1e21_V_per_m2": -3.15, "asymmetry": 0.31, "Vzz_axis": "along c (towards a neighbouring Rh)", "contact_hyperfine_field_T": null}}, "mean_isomer_shift_mm_per_s": 1.18}, "structure": {"cell": {"a": 4.65, "c": 10.721}, "sites": [["Ba", "2g", 0, 0.5, 0.251], ["Rh", "1a", 0, 0, 0], ["Rh", "2g", 0, 0.5, 0.6197], ["Ir", "1b", 0.5, 0.5, 0], ["Sb", "1c", 0.5, 0.5, 0.5], ["Sb", "1d", 0, 0, 0.5], ["Sb", "2g", 0, 0.5, 0.8746]], "relaxed_in": "r²SCAN", "starting_structure": "a calculated one from the Alexandria database"}, "ground_state": {"method": "r²SCAN", "program": "dft", "energy_above_hull_meV_per_atom": 48, "magnetic_order": "antiferromagnetic", "kind_of_order_is_decided_in_this_method": false}, "notes_on_the_results": {"notes": ["At Sb1 the calculation gives a contact hyperfine field of zero.", "At Sb2 the calculation gives a contact hyperfine field of zero.", "At Sb3 the calculation gives a contact hyperfine field of size 5.5 T.", "By Löwdin's projections, Sb1's valence shell holds 1.52 s and 3.28 p electrons, of which the p orbital along the axis of Vzz holds 1.24 electrons, and the two across it 1.02 each on average; Sb2's valence shell holds 1.52 s and 3.28 p electrons, of which the p orbital along the axis of Vzz holds 1.24 electrons, and the two across it 1.02 each on average; Sb3's valence shell holds 1.52 s and 3.35 p electrons, of which the p orbital along the axis of Vzz holds 1.14 electrons, and the two across it 1.11 each on average. These counts move charge from anions to cations, so they compare only between sites with like neighbours, and to about 0.03 electron. In our tests such counts followed large changes of a gradient, but not always those of about 10%. In a few test crystals an s electron was worth about −19 mm/s of shift, and a p electron +1.", "The remaining notes are on the crystal's structure and ground state.", "The magnetic order is undecided, since the lowest states are too close to rank with confidence. DFT often gives a metal weak moments that the real one lacks, so this one's may not be real.", "Spin–orbit coupling takes the ground state's density of states at the Fermi level from 0.50 to 0.61 per eV per atom.", "The moments vanish in a run with spin–orbit coupling, so the magnetic order that is given may exist only without it."]}, "run_times": {"this_property": ["r²SCAN single point with electric field gradients, 2 runs (20 atoms, spin-polarised): 84 s (256 k-points) and 2.2 min (392 k-points) on 16 vCPUs (AMD EPYC).", "r²SCAN single point (20 atoms, 256 k-points, spin-polarised): 86 s on 16 vCPUs (AMD EPYC).", "Together these used 81 vCPU-minutes."]}}